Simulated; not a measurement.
{"formula": "ZrO2", "space_group": "P2_1/c", "property": "a dopant's or impurity's charge states, levels and formation energy", "of": {"defect": "Er on Zr's site"}, "series": ["Guests on Zr's site in ZrO2 (P2_1/c)", "Er on Zr's site in different crystals"], "results": {"r²SCAN": {"method": {"name": "r²SCAN supercell at one k-point, searched from several starting structures in PBEsol, corrected for its size, and set against HSE06's band edges, with the energies of the states that are stable or nearly so from a larger supercell of 144 atoms, with the 4f electrons of Er held in the core, as many as Er³⁺ has", "program": "VASP 6.6.1 for the supercells and the alignment of the band edges, and our DFT code for the host's permittivities, gap in HSE06 and competing phases, with our own scripts for the search, the relaxations and the size correction", "known_error": "As it's run here, 23 levels of single acceptors were 0.20 eV from measured ones on average, or 48% of their mean depth, and mostly too deep. It gave no value for 1 more, which may be the harder ones. The tests of the method as it's run here weren't blind: the calculation, and our rules for which values count, were refined after results on those cases had been seen, though nothing was fitted to them. With earlier builds and no larger supercell, a blind test missed our pass mark on 15 acceptors, whose depths were 0.20 eV from measured ones on average (75% of the mean depth), and mostly too large. Any level at which the 4f shell of Er gains or loses an electron is missing, and so is any charge that needs one. Formation energies were checked only for 8 interstitial 3d metals in Si, and were 0.43 eV (16%) from measured ones on average, and mostly too low.", "formation_energies": "They are VASP's, all raised by 0.34 eV, which is our DFT code's difference from it on single points at a charge of −1, each with its own elements. That is because VASP's PAW files here are lighter. The codes' difference can change with the guest's valence and bonds, so at another charge most of that shift may not apply."}, "values": {"host_band_gap_in_HSE06_eV": 5.21, "stable_charges": [1, -1], "further_charges_may_be_stable": true, "transition_levels": [{"charges": "+1/-1", "above_valence_band_eV": 0.78, "below_conduction_band_eV": 4.42}], "formation_energy_with_fermi_level_at_valence_band_top_eV": {"+1": 1.02, "-1": 2.59}, "formation_energy_with_fermi_level_in_mid_gap_eV": -0.01, "growth_for_these_energies": {"favours_the_defect": "most", "chemical_potentials_from_elements_at_0_K_eV": {"Er": -8.09, "Zr": -9.04}, "in_equilibrium_with": ["O₂ gas at 1000 K and 1 bar", "solid Er₄Zr₃O₁₂ from the Materials Project"]}}, "bader_charges": {"method": "Bader's partition of r²SCAN's density in our DFT code, on VASP's structures and spins, in units of e. They are usually much smaller than formal charges.", "by_the_cell's_charge": {"+1": {"guest": 2.19, "atom_that_it_replaces": 2.69, "nearest_neighbours": [{"element": "O", "count": 7, "mean_charge": -1.18, "in_the_perfect_crystal": -1.35}]}, "−1": {"guest": 2.2, "atom_that_it_replaces": 2.69, "nearest_neighbours": [{"element": "O", "count": 7, "mean_charge": -1.35, "in_the_perfect_crystal": -1.35}]}}}, "second_code": {"method": "Our DFT code repeated the stable states in r²SCAN as single points on VASP's structures and spins, with its own PAW files and its own energies of the elements. It then searched each for a lower electronic state, with the spin free and the atoms held. The structures, the band edges, any change in a larger supercell and any hydrogen-like estimate are taken from the first calculation, so those aren't checked.", "levels_above_valence_band": {"(+1/−1)": {"VASP_eV": 0.78, "dft_eV": 0.78, "difference_as_percent_of_the_gap": 0.0}}, "formation_energy_from_the_elements_in_mid_gap": {"VASP_eV": 0.6, "dft_eV": 0.94, "difference_as_percent": 57.1}, "search_by_charge": {"+1": "It found no state more than 0.05 eV lower.", "−1": "It found no state more than 0.05 eV lower."}}}, "HSE06": {"method": {"name": "HSE06 supercell at one k-point, with the atoms relaxed from where r²SCAN left them after a search in PBEsol, and also from where the other hybrid did, and corrected for its size, with r²SCAN's changes of energy in a larger supercell of 144 atoms, with the 4f electrons of Er held in the core, as many as Er³⁺ has", "program": "Our DFT code, after the semilocal runs in VASP 6.6.1, with our own scripts for the search, the relaxations and the size correction", "known_error": "As it's run here, 22 levels of single acceptors were 0.12 eV from measured ones on average, or 29% of their mean depth. It gave no value for 2 more, which may be the harder ones. The tests of the method as it's run here weren't blind: the calculation, and our rules for which values count, were refined after results on those cases had been seen, though nothing was fitted to them. Any level at which the 4f shell of Er gains or loses an electron is missing, and so is any charge that needs one."}, "values": {"host_band_gap_eV": 5.29, "stable_charges": [2, 1, -1], "transition_levels": [{"charges": "+2/+1", "above_valence_band_eV": 0.45, "below_conduction_band_eV": 4.84}, {"charges": "+1/-1", "above_valence_band_eV": 0.9, "below_conduction_band_eV": 4.38}]}}, "DD-RSH-CAM": {"method": {"name": "DD-RSH-CAM supercell at one k-point, with the atoms relaxed from where r²SCAN left them after a search in PBEsol, and also from where the other hybrid did, and corrected for its size, with r²SCAN's changes of energy in a larger supercell of 144 atoms, with the 4f electrons of Er held in the core, as many as Er³⁺ has", "program": "Our DFT code, after the semilocal runs in VASP 6.6.1, with our own scripts for the search, the relaxations and the size correction", "known_error": "As it's run here, 20 levels of single acceptors were 0.53 eV from measured ones on average, or 122% of their mean depth, and mostly too deep. We count that as a miss. It gave no value for 4 more, which may be the harder ones. The tests of the method as it's run here weren't blind: the calculation, and our rules for which values count, were refined after results on those cases had been seen, though nothing was fitted to them. Any level at which the 4f shell of Er gains or loses an electron is missing, and so is any charge that needs one."}, "values": {"host_band_gap_eV": 6.33, "stable_charges": [1, -1], "further_charges_may_be_stable": true, "transition_levels": [{"charges": "+1/-1", "above_valence_band_eV": 1.59, "below_conduction_band_eV": 4.74}]}}}, "agreement": "The functionals r²SCAN, HSE06 and DD-RSH-CAM agree that this defect can turn positive (a donor level) or negative (an acceptor level), but not on its charges: in r²SCAN and DD-RSH-CAM it is stable at a charge of +1 and −1; in HSE06 at +2, +1 and −1. A level counts here however deep it is, and needn't dope the crystal. In DD-RSH-CAM a state at a disputed charge isn't counted, so that difference may not be real. Further charges may be stable in r²SCAN and DD-RSH-CAM. The one level that can be compared is (+1/−1): r²SCAN, HSE06 and DD-RSH-CAM put it 15%, 17% and 25% of the way up their gaps, and differ by 10% of the gap. These results aren't independent: the hybrids start from r²SCAN's structures and spins, or from each other's, and try no other charge, and r²SCAN takes HSE06's band edges.", "formation_energy_from_the_elements_in_mid_gap": {"about": "The guest comes from its element at 0 K, and any atom that it replaces returns to its own, so no compound limits their chemical potentials. The Fermi level is in the middle of HSE06's gap, and each method has its own lowest charge there. The elements have r²SCAN's structures and magnetic orders in each method, but for weak moments and moves worth under 0.05 eV, and any change that r²SCAN found in a larger supercell is added in each. Unless it's noted otherwise, the r²SCAN and rev-vdW-DF2 values are VASP's, shifted by our DFT code's difference from it on single points in r²SCAN. The HSE06 value comes from the same code and supercells as its levels, with no dispersion forces. The rev-vdW-DF2 value comes from single points in VASP on r²SCAN's structures and spins, at each charge within 0.5 eV of the lowest in r²SCAN. HSE06's and rev-vdW-DF2's formation energies haven't been checked against measurements. HSE06's value rests on elemental Zr, and a hybrid is poorly suited to a metal with partly filled d bands. The shift of VASP's values is 0.34 eV upwards. The 4f electrons of Er are held in the core, in the metal too, which may move all these values alike by some tenths of an eV.", "r²SCAN": {"program": "VASP, shifted towards our DFT code", "charge": -1, "energy_eV": 0.94}, "HSE06": {"program": "our DFT code", "charge": -1, "energy_eV": 1.02, "by_charge_with_fermi_level_at_valence_band_top_eV": {"+2": 1.4, "+1": 1.85, "−1": 3.66}}, "rev-vdW-DF2": {"program": "VASP, shifted towards our DFT code", "charge": -1, "energy_eV": 0.84}, "agreement": {"on_the_sign": "they agree", "spread_eV": 0.18}}, "explaining_quantities": {"about": "These are for the first supercell, and the charges that came out stable, except those whose energy is only an estimate. Each functional relaxes from the last one's structure, and stops once it's predicted to gain under 8 meV more (16 in r²SCAN, after its first step), so distances may be a few hundredths of an Å off its own minimum, or still the last one's. One k-point can split bonds that should be equal, by as much as 6% for a soft centre in a narrow gap, and so a splitting of that size doesn't show a real distortion. A guest's move off its site may be false too. Orbitals are Kohn–Sham ones at the supercell's one k-point, which misses the band edges, and count from that functional's own valence-band top with no correction for the cell's charge, so they aren't transition levels. The nearest atoms needn't all be bonded.", "host_band_edges_on_r²SCAN's_structure_with_the_mean_potentials_aligned": {"r²SCAN": {"valence_band_top_eV": 0.0, "conduction_band_bottom_eV": 4.15}, "HSE06": {"valence_band_top_eV": -0.7, "conduction_band_bottom_eV": 4.51}}, "host_static_permittivity_in_r²SCAN_principal_values": [16.5, 21.0, 22.8], "r²SCAN": {"moments_and_shares": "within VASP's atomic spheres", "nearest_atoms_of_the_replaced_atom_Å": {"O": [2.06, 2.07, 2.15, 2.16, 2.17, 2.26, 2.26]}, "by_charge": {"+1": {"no_atom_moved_in_this_functional": true, "nearest_atoms_Å": {"O": [2.15, 2.16, 2.2, 2.21, 2.27, 2.28, 2.34]}, "guest_off_its_site_Å": 0.19, "largest_move_of_a_host_atom_Å": 0.99, "the_cell's_moment_μB": 0, "highest_filled_orbital": {"eV": -0.01, "percent_on_the_guest": 1}, "lowest_empty_orbital": {"eV": 3.5, "percent_on_the_guest": 1}}, "-1": {"no_atom_moved_in_this_functional": true, "nearest_atoms_Å": {"O": [2.16, 2.16, 2.23, 2.26, 2.27, 2.31, 2.34]}, "guest_off_its_site_Å": 0.03, "largest_move_of_a_host_atom_Å": 0.1, "the_cell's_moment_μB": 0, "highest_filled_orbital": {"eV": -0.01, "percent_on_the_guest": 0}, "lowest_empty_orbital": {"eV": 4.35, "percent_on_the_guest": 0}}}}, "HSE06": {"moments_and_shares": "Hirshfeld's and Voronoi's, in our DFT code", "nearest_atoms_of_the_replaced_atom_Å": {"O": [2.06, 2.06, 2.15, 2.15, 2.17, 2.26, 2.27]}, "by_charge": {"+2": {"nearest_atoms_Å": {"O": [2.13, 2.16, 2.19, 2.26, 2.28, 2.36, 2.5]}, "guest_off_its_site_Å": 0.26, "largest_move_of_a_host_atom_Å": 1.13, "the_cell's_moment_μB": 1, "moment_on_the_guest_μB": 0.02, "highest_filled_orbital": {"eV": -0.11, "percent_on_the_guest": 0}, "lowest_empty_orbital": {"eV": 1.76, "percent_on_the_guest": 2}}, "+1": {"nearest_atoms_Å": {"O": [2.17, 2.18, 2.22, 2.23, 2.29, 2.3, 2.33]}, "guest_off_its_site_Å": 0.19, "largest_move_of_a_host_atom_Å": 1.05, "the_cell's_moment_μB": 0, "highest_filled_orbital": {"eV": -0.01, "percent_on_the_guest": 1}, "lowest_empty_orbital": {"eV": 5.17, "percent_on_the_guest": 1}}, "-1": {"nearest_atoms_Å": {"O": [2.18, 2.19, 2.25, 2.28, 2.29, 2.34, 2.35]}, "guest_off_its_site_Å": 0.04, "largest_move_of_a_host_atom_Å": 0.13, "the_cell's_moment_μB": 0, "highest_filled_orbital": {"eV": -0.03, "percent_on_the_guest": 0}, "lowest_empty_orbital": {"eV": 5.49, "percent_on_the_guest": 0}}}}, "DD-RSH-CAM": {"moments_and_shares": "Hirshfeld's and Voronoi's, in our DFT code", "nearest_atoms_of_the_replaced_atom_Å": {"O": [2.05, 2.07, 2.14, 2.14, 2.16, 2.27, 2.29]}, "by_charge": {"+3": {"is_settled": false, "nearest_atoms_Å": {"O": [2.12, 2.14, 2.14, 2.18, 2.19, 2.34, 2.41]}, "guest_off_its_site_Å": 0.51, "largest_move_of_a_host_atom_Å": 1.41, "the_cell's_moment_μB": 0, "highest_filled_orbital": {"eV": -0.14, "percent_on_the_guest": 0}, "lowest_empty_orbital": {"eV": 6.15, "percent_on_the_guest": 1}}, "+2": {"is_settled": false, "nearest_atoms_Å": {"O": [2.18, 2.19, 2.24, 2.28, 2.29, 2.29, 2.35]}, "guest_off_its_site_Å": 0.17, "largest_move_of_a_host_atom_Å": 1.1, "the_cell's_moment_μB": 1, "moment_on_the_guest_μB": 0.0, "highest_filled_orbital": {"eV": -0.12, "percent_on_the_guest": 0}, "lowest_empty_orbital": {"eV": 3.36, "percent_on_the_guest": 0}}, "+1": {"nearest_atoms_Å": {"O": [2.18, 2.18, 2.21, 2.24, 2.29, 2.29, 2.34]}, "guest_off_its_site_Å": 0.21, "largest_move_of_a_host_atom_Å": 1.04, "the_cell's_moment_μB": 0, "highest_filled_orbital": {"eV": -0.01, "percent_on_the_guest": 0}, "lowest_empty_orbital": {"eV": 6.26, "percent_on_the_guest": 1}}, "-1": {"nearest_atoms_Å": {"O": [2.18, 2.18, 2.26, 2.28, 2.28, 2.36, 2.36]}, "guest_off_its_site_Å": 0.04, "largest_move_of_a_host_atom_Å": 0.14, "the_cell's_moment_μB": 0, "highest_filled_orbital": {"eV": -0.01, "percent_on_the_guest": 0}, "lowest_empty_orbital": {"eV": 6.53, "percent_on_the_guest": 0}}}}}, "structure": {"host": {"relaxed_in": "r²SCAN", "relaxed_by": "our DFT code", "cell": {"a": 5.153, "b": 5.225, "c": 5.33, "beta": 99.41}, "sites": [["Zr", "4e", 0.2239, 0.0421, 0.2903], ["O", "4e", 0.0504, 0.7427, 0.5221], ["O", "4e", 0.4311, 0.167, 0.6554]], "starting_structure": "a measured one from the Crystallography Open Database"}, "defect_in_r²SCAN": {"supercell_vectors_Å": [[6.014, -5.225, -5.27], [6.014, 5.225, -5.27], [3.43, 0.0, 10.51]], "the_16_nearest_atoms_from_the_guest_by_charge_Å": {"+1": [["O", -0.64, -1.42, -1.48], ["O", 1.93, -0.92, 0.33], ["O", -1.07, -1.44, 1.28], ["O", 1.22, 1.82, 0.28], ["O", -0.92, 1.25, -1.66], ["O", -1.52, 1.29, 1.1], ["O", 1.15, 1.2, 1.65], ["Zr", -2.17, -2.48, -0.4], ["Zr", -2.63, -0.3, 2.28], ["Zr", 2.7, -0.31, 2.19], ["Zr", -2.1, 2.78, -0.38], ["Zr", -1.7, -0.29, -3.06], ["O", -3.38, -1.0, 0.39], ["Zr", -0.42, 2.42, 2.62], ["O", 1.35, -1.66, 2.94], ["Zr", 0.44, 2.41, -2.75]], "-1": [["O", 1.83, -1.09, 0.32], ["O", 1.21, 1.63, -0.74], ["O", -0.7, -1.52, -1.47], ["O", 0.79, 0.7, 2.0], ["O", -1.63, 1.2, 1.04], ["O", -1.14, -1.59, 1.24], ["O", -1.18, 1.11, -1.69], ["Zr", 2.49, -0.41, 2.2], ["Zr", -2.24, -2.59, -0.43], ["Zr", 0.45, 2.2, -2.62], ["Zr", -0.42, 2.19, 2.64], ["Zr", -2.21, 2.63, -0.41], ["Zr", -2.65, -0.4, 2.21], ["Zr", -1.8, -0.41, -3.05], ["O", -3.41, -1.05, 0.27], ["O", 2.17, -1.93, -2.34]]}}}, "notes": {"on all the methods": ["Charges from +3 to −1 were calculated, in a supercell of 72 atoms whose images lie 9.6 Å apart. There, at one mean-value k-point, away from Γ, VASP relaxed 98 defect structures with PBEsol, and then, with r²SCAN, the best at each charge that the defect held. A relaxation stops, often at its first step in the second functional, once it is predicted to gain under 4 meV more in the first or 8 meV in the second (16 after its first step), and that gain is counted. One that runs out of steps may have up to 50 meV left. The size correction (after Kumagai and Oba) uses a static permittivity of 17 to 23 by axis. Of the structures in PBEsol, 28 began from random distortions, at charges of +2, +1 and −1, and 24 of these came to no usable end. Where PBEsol left other forms near the best there, the lowest few were relaxed in r²SCAN too. Last, at +1, 16 in PBEsol began with two of the host's O atoms joined. That stage found no clearly lower state that is counted.", "Only the nearest neighbours are listed, so longer bonds may be left out.", "Every value leaves out spin–orbit coupling, which in r²SCAN hardly changes the host's gap.", "The host was relaxed with its symmetry kept. On a coarser k-mesh that both codes took, VASP's gap with the supercell's PAW files differs from our DFT code's in HSE06 by +0.003 eV (+0.1%), and in DD-RSH-CAM by +0.014 eV (+0.2%).", "DD-RSH-CAM's share of exact exchange comes from the electronic permittivity in r²SCAN, and wasn't made self-consistent. Fitted to the screening in the random-phase approximation on r²SCAN's bands, its inverse range is 1.47 Å⁻¹.", "The search can still miss a lower structure. In 91 settled defects of a random sample, twelve further random starting structures at each charge that they held lowered the least energy at some Fermi level by over 0.1 eV in 11, in r²SCAN's first supercell. The median of those falls was 0.4 eV (17% of the gap), and the largest 1.9 eV. Counting unstable charges too, 27 of 424 states fell by over 0.1 eV. This record's values include no such further random structures.", "To scale any error here, 0.1 eV is 1.9% of this crystal's gap in HSE06. The tests and other runs of ours that the methods' notes cite mostly used earlier builds of the programs."], "on r²SCAN": ["Aligned by the mean electrostatic potential, HSE06's valence-band top lies 0.70 eV below r²SCAN's, and its conduction-band bottom 0.36 eV above r²SCAN's, whose gap is 4.15 eV with the supercell's settings. Unless it is said below, a deep level stays put while those edges move, so its depth changes by that edge's shift.", "With r²SCAN, VASP also relaxed the states that are stable or nearly so in a larger supercell, of 144 atoms whose images lie 12.5 Å apart, and corrected them likewise. That changed their energies by +0.08 eV at +1, −0.01 eV at 0 with the hole trapped and −0.01 eV at −1. The results include those changes, while the structures and the relaxation that follows a capture are the first cell's. Any other charge takes the change of the nearest one that was repeated without a trapped carrier. Counting from the valence-band top, the first cell alone gave (+1/−1) at 0.83 eV.", "The level (+1/−1) takes more than one electron at once, but there the charge 0 lies 0.07 eV higher with its hole self-trapped (and its self-interaction taken out), so near that a negative U isn't shown.", "At a charge of −1, it has 7 O at 2.16 to 2.34 Å, where Zr had 7 O at 2.05 to 2.27 Å. At a charge of +1, it has 7 O at 2.15 to 2.34 Å, where Zr had 7 O at 2.05 to 2.27 Å, and one O atom has moved 1.0 Å off its site, and two O have formed a bond of 1.51 Å.", "The following capture's numbers are only for information, and aren't settled, since one of its two states is never stable. At a charge of 0 the defect can capture an electron from the conduction-band bottom, which frees 4.49 eV. The atoms then move, by 2.2 amu^½ Å in mass-weighted distance, and give 0.99 eV to phonons, so the emission peaks at 3.50 eV. Of that relaxation, 0.32 eV is the correction for the cell's size, mostly for the ions' polarisation beyond it. The motion and its forces are only those within the cell. By the forces that set off that motion, the phonons' mean energy is 52 meV, and so the Huang–Rhys factor is 19. That makes the band 0.53 eV wide at half its height in the cold, and 0.61 eV at 300 K. The two states' parabolas cross 3.1 eV up, which is the classical barrier to capture without light. Any error in HSE06's gap passes into these energies. This capture is at the level (0/−1), 0.72 eV above the valence-band top and 4.49 eV below the conduction-band bottom. That isn't among the levels above, since the state at a charge of 0 misses being stable by 0.07 eV where it comes nearest. In that state the hole traps itself. 67% of its orbital is on one O, with 14% in all on two more O nearby. The first O's 2 bonds to Zr, of 2.01 to 2.11 Å, lengthen by 0.11 Å, and its bond to Er, of 2.16 Å, lengthens by 0.07 Å.", "The 4f electrons of Er are held in the core, so any band edge, level or trapping that they would bring is left out.", "With the Fermi level at the valence-band top, the formation energy is 1.87 eV at a charge of 0. By these runs that charge is never stable.", "O₂ is taken as no richer than at 1000 K and 1 bar, and all else is at 0 K. With the Fermi level less than 2.62 eV below the conduction-band bottom its energy is below zero, so it would form until it had pushed the Fermi level back.", "HSE06 often makes so wide a gap too narrow, by a few tenths of an eV or, in the widest, by over 2 eV, so levels may lie further from one edge or both than is given, and one just inside the true gap may be missed. The edges' error also passes into the formation energies of charged states, and of those with a shallow or localised carrier.", "The chemical potentials rest on energies at 0 K in r²SCAN, by our DFT code, of the elements, the host and any competing phases, each relaxed within its symmetry and searched for lower magnetic states in small cells. Those phases were picked from lists of known and predicted crystals by earlier calculations and learned potentials' estimates, so one may have been missed. Unmeasured cells that seem to be only the host with a little of the guest weren't counted.", "The potentials depend on a compound of which our lists have no measured structure. If it isn't really so stable, the defect would usually cost less.", "In our DFT code's runs too the 4f electrons of Er were held in the core, which can put a potential that is counted from the metal some tenths of an eV off.", "Between the charges +1 and −1 this Er's Bader charge changes by only 0.01 e, so the carriers that make that difference probably lie mostly on the host's atoms.", "This Er has no valence electron left to give once the defect's charge is −1, so at +1 the further holes are on the host's atoms."], "on HSE06": ["Our DFT code then relaxed the perfect cell and seven of the defect's structures in HSE06, on the same lattice. The perfect cell's atoms moved by up to 0.01 Å, which gained 0.04 eV, and the defect's structures were given the same moves beforehand. The valence-band top and the gap of 5.29 eV are HSE06's by our DFT code for the crystal's own cell, whose atoms were relaxed likewise, but on a k-mesh and with its symmetry kept. That widened the gap by 0.08 eV.", "At each structure's end our DFT code searched for a lower electronic state, with the net spin free. The atoms were held in that search, so it can miss a state that is lower only once they have moved. For the states that count it found none more than 0.03 eV lower.", "At a charge of +3 the defect was also relaxed from the structure and spin that it has in DD-RSH-CAM, which gave the state that counts, whose gain on relaxing is from there. At a charge of +2 the defect was also relaxed from the structure and spin that it has in DD-RSH-CAM, which gave no clearly lower state that it holds tightly.", "With r²SCAN, VASP also relaxed the states that are stable or nearly so in a larger supercell, of 144 atoms whose images lie 12.5 Å apart, and corrected them likewise. That changed their energies by +0.08 eV at +1, −0.01 eV at 0 and −0.01 eV at −1. HSE06 wasn't run in that cell, and its energies at those charges are given the same changes. Any other charge takes the change of the nearest one that was repeated without a trapped carrier. Where its own hole is spread and not trapped, that state takes the change of the one without it.", "As the Fermi level rises through the gap, the defect's charge goes from +2 to +1, then −1. (+2/+1) lies 0.45 eV above the valence-band top and 4.84 eV below the conduction-band bottom. (+1/−1) lies 0.90 eV above the valence-band top and 4.38 eV below the conduction-band bottom. It takes more than one electron at once (negative U), and there the charge 0 lies 0.40 eV higher.", "Counting from the valence-band top, the study from r²SCAN's energies, in HSE06's gap of 5.21 eV on r²SCAN's structure, has (+1/−1) at 0.78 eV.", "At a charge of −1, it has 7 O at 2.18 to 2.35 Å, where Zr had 7 O at 2.05 to 2.27 Å. At a charge of +1, it has 7 O at 2.17 to 2.33 Å, where Zr had 7 O at 2.05 to 2.27 Å, and one O atom has moved 1.0 Å off its site, and two O have formed a bond of 1.46 Å. At a charge of +2, with one unpaired electron and 76% of the atoms' spin on two O, it has 7 O at 2.13 to 2.50 Å, where Zr had 7 O at 2.05 to 2.27 Å, and lies 0.3 Å off the site, and one O atom has moved 1.1 Å off its site, and two O have formed a bond of 1.32 Å.", "At a charge of +3 it can rearrange, but the best such structure that was found misses being stable by 0.52 eV where it comes nearest: it has 7 O at 2.12 to 2.40 Å, where Zr had 7 O at 2.05 to 2.27 Å, and lies 0.5 Å off the site, and one O atom has moved 1.4 Å off its site, and two O have formed a bond of 1.38 Å.", "The defect's own relaxation in HSE06 gained 0.08 eV at +3, 0.29 eV at +2, 0.07 eV at +1, 0.04 eV at 0 and 0.02 eV at −1.", "The following capture's numbers are only for information, and aren't settled, since one of its two states isn't counted as stable. At a charge of 0 the defect can capture an electron from the conduction-band bottom, which frees 4.78 eV. The atoms then move, by 2.5 amu^½ Å in mass-weighted distance, and give 1.23 eV to phonons, so the emission peaks at 3.56 eV. Of that relaxation, 0.35 eV is the correction for the cell's size, mostly for the ions' polarisation beyond it. The motion and its forces are only those within the cell. By the forces that set off that motion, the phonons' mean energy is 51 meV, and so the Huang–Rhys factor is 24. That makes the band 0.59 eV wide at half its height in the cold, and 0.68 eV at 300 K. The two states' parabolas cross 2.6 eV up, which is the classical barrier to capture without light. Any error in HSE06's gap passes into these energies. This capture is at the level (0/−1), 0.51 eV above the valence-band top and 4.78 eV below the conduction-band bottom. That isn't among the levels above, since the state at a charge of 0 misses being stable by 0.40 eV where it comes nearest. In that state, with one unpaired electron and 76% of the atoms' spin on one O, it has 7 O at 2.17 to 2.35 Å, where Zr had 7 O at 2.05 to 2.27 Å.", "The 4f electrons of Er are held in the core, so any band edge, level or trapping that they would bring is left out.", "HSE06 often makes so wide a gap too narrow, by a few tenths of an eV or, in the widest, by over 2 eV, so levels may lie further from one edge or both than is given, and one just inside the true gap may be missed.", "The search can miss holes that are trapped on separate anions, and the hybrid was given a further start for them only where its notes say so, on one choice of atoms. So a state with several holes may lie lower than any here, by some tenths of an eV or more, which would move or add levels on the valence band's side.", "This Er has no valence electron left to give once the defect's charge is −1, so at +1 the further holes are on the host's atoms."], "on DD-RSH-CAM": ["Our DFT code then relaxed the perfect cell and six of the defect's structures in DD-RSH-CAM, on the same lattice. The perfect cell's atoms moved by up to 0.06 Å, which gained 0.17 eV, and the defect's structures were given the same moves beforehand. The valence-band top and the gap of 6.33 eV are DD-RSH-CAM's by our DFT code for the crystal's own cell, whose atoms were relaxed likewise, but on a k-mesh and with its symmetry kept. That widened the gap by 0.17 eV. DD-RSH-CAM's share of exact exchange falls from 100% at short range to 21% at long range, which is the inverse of the crystal's electronic permittivity, and is half way between at 0.3 Å. Where a band edge is made of d levels whose shell isn't full, DD-RSH-CAM's gap can be far too wide: by 1 to 3 eV in the monoxides from MnO to NiO (Liu et al., 2020, J. Phys.: Condens. Matter 32, 015502). In our tests it is 0.7 eV too wide in TiO₂, whose shell is empty, and in LiCoO₂, whose cobalt has no moment, it is 6.5 eV where HSE06 gives 4.2.", "At a charge of +3, some of the holes are in a bond between the host's own O atoms. In DD-RSH-CAM the lowest such bond that we found in the perfect crystal, calculated likewise, has its own level (+2/0) 1.36 eV above the valence-band top. The defect's state in DD-RSH-CAM lies 1.46 eV higher than it would with such holes in such bonds far away (by that bond's energy in the first supercell), so they are taken as the host's, and that method counts no charge from +3 up. At a charge of +2 the last holes include some on the host's atoms, up to 4.6 Å from the guest. Their level of 1.18 eV is hardly deeper, if at all, than that of a hole in the perfect crystal, which we estimate at 1.12 eV. So that charge isn't counted. Whether a charge more positive than +1 is stable isn't known.", "At each structure's end our DFT code searched for a lower electronic state, with the net spin free. The atoms were held in that search, so it can miss a state that is lower only once they have moved. For the states that count it found none more than 0.03 eV lower.", "At a charge of +2 the defect was also relaxed from the structure and spin that it has in HSE06, which gave no clearly lower state that it holds tightly.", "With r²SCAN, VASP also relaxed the states that are stable or nearly so in a larger supercell, of 144 atoms whose images lie 12.5 Å apart, and corrected them likewise. That changed their energies by +0.08 eV at +1, −0.01 eV at 0 and −0.01 eV at −1. DD-RSH-CAM wasn't run in that cell, and its energies at those charges are given the same changes. Any other charge takes the change of the nearest one that was repeated without a trapped carrier. Where its own hole is spread and not trapped, that state takes the change of the one without it.", "As the Fermi level rises through the gap, the defect's charge seems to go from +3 to +2, then +1, then −1. (+3/+2) isn't settled, and came out 0.17 eV above the valence-band top and 6.16 eV below the conduction-band bottom. (+2/+1) isn't settled, and came out 1.18 eV above the valence-band top and 5.15 eV below the conduction-band bottom. (+1/−1) lies 1.59 eV above the valence-band top and 4.74 eV below the conduction-band bottom. It takes more than one electron at once (negative U), and there the charge 0 lies 0.21 eV higher.", "Counting from the valence-band top, the study from r²SCAN's energies, in HSE06's gap of 5.2 eV, has (+1/−1) at 0.78 eV. That puts (+1/−1) 4.42 eV below HSE06's conduction-band bottom.", "At a charge of −1, it has 7 O at 2.18 to 2.36 Å, where Zr had 7 O at 2.05 to 2.30 Å. At a charge of +1, it has 7 O at 2.18 to 2.34 Å, where Zr had 7 O at 2.05 to 2.30 Å, and one O atom has moved 1.0 Å off its site, and two O have formed a bond of 1.45 Å. At a charge of +2, with one unpaired electron and 80% of the atoms' spin on one O, it has 7 O at 2.18 to 2.35 Å, where Zr had 7 O at 2.05 to 2.30 Å, and one O atom has moved 1.1 Å off its site, and two O have formed a bond of 1.43 Å. At a charge of +3, it has 7 O at 2.12 to 2.41 Å, where Zr had 7 O at 2.05 to 2.30 Å, and lies 0.5 Å off the site, and one O atom has moved 1.4 Å off its site, and two O have formed a bond of 1.38 Å.", "The defect's own relaxation in DD-RSH-CAM gained 2.58 eV at +3, 0.48 eV at +2, 0.10 eV at +1, 0.10 eV at 0 and 0.05 eV at −1.", "The following capture's numbers are only for information, and aren't settled, since one of its two states isn't counted as stable. At a charge of 0 the defect can capture an electron from the conduction-band bottom, which frees 4.95 eV. The atoms then move, by 2.8 amu^½ Å in mass-weighted distance, and give 1.39 eV to phonons, so the emission peaks at 3.56 eV. Of that relaxation, 0.35 eV is the correction for the cell's size, mostly for the ions' polarisation beyond it. The motion and its forces are only those within the cell. By the forces that set off that motion, the phonons' mean energy is 51 meV, and so the Huang–Rhys factor is 27. That makes the band 0.63 eV wide at half its height in the cold, and 0.72 eV at 300 K. The two states' parabolas cross 2.3 eV up, which is the classical barrier to capture without light. Any error in DD-RSH-CAM's gap passes into these energies. This capture is at the level (0/−1), 1.38 eV above the valence-band top and 4.95 eV below the conduction-band bottom. That isn't among the levels above, since the state at a charge of 0 misses being stable by 0.21 eV where it comes nearest. In that state, with one unpaired electron and 83% of the atoms' spin on one O, it has 7 O at 2.18 to 2.36 Å, where Zr had 7 O at 2.05 to 2.30 Å.", "The 4f electrons of Er are held in the core, so any band edge, level or trapping that they would bring is left out. That near the valence-band top, and at so high a charge, (+3/+2) may not lie in the gap at all, given the error of the correction for the cell's size.", "The search can miss holes that are trapped on separate anions, and the hybrid was given a further start for them only where its notes say so, on one choice of atoms. So a state with several holes may lie lower than any here, by some tenths of an eV or more, which would move or add levels on the valence band's side.", "This Er has no valence electron left to give once the defect's charge is −1, so at +1 and +3 the further holes are on the host's atoms."]}, "run_times": ["HSE06 single point, with a search for lower states, in our DFT code (72 atoms): 295 s on 8 vCPUs (AMD EPYC).", "HSE06 relaxation, with a search for lower states, in our DFT code (72 atoms): 188 s on 8 vCPUs (AMD EPYC).", "HSE06 band edges of the host in our DFT code (12 atoms): 12 s on 16 vCPUs (AMD EPYC).", "HSE06 relaxation of the host's own cell in our DFT code (12 atoms): 41 s on 8 vCPUs (AMD EPYC).", "HSE06 band edges of the host in our DFT code (12 atoms): 31 s on 8 vCPUs (Intel Xeon).", "HSE06 relaxation, with a search for lower states, in our DFT code, 7 runs (72 atoms): 18 to 45 s each on one H200.", "DD-RSH-CAM single point, with a search for lower states, in our DFT code (72 atoms): 439 s on 8 vCPUs (AMD EPYC).", "DD-RSH-CAM relaxation, with a search for lower states, in our DFT code (72 atoms): 479 s on 8 vCPUs (AMD EPYC).", "DD-RSH-CAM band edges of the host in our DFT code (12 atoms): 20 s on 16 vCPUs (AMD EPYC).", "DD-RSH-CAM relaxation of the host's own cell in our DFT code (12 atoms): 230 s on 8 vCPUs (Intel Xeon).", "DD-RSH-CAM band edges of the host in our DFT code (12 atoms): 51 s on 8 vCPUs (AMD EPYC).", "DD-RSH-CAM relaxation, with a search for lower states, in our DFT code, 6 runs (72 atoms): 26 to 46 s each on one H200.", "HSE06 single point, with a search for lower states, in our DFT code (72 atoms): 14 s on one H200.", "DD-RSH-CAM single point, with a search for lower states, in our DFT code (72 atoms): 12 s on one H200.", "HSE06 single point of a reference in our DFT code, 2 runs (2 atoms): 30 to 41 s each on 8 vCPUs (AMD EPYC).", "r²SCAN single point, with a search for lower states, in our DFT code, 3 runs (72 atoms): 36 to 42 s each on 8 vCPUs (AMD EPYC).", "r²SCAN single point of a reference in our DFT code, 2 runs (2 atoms): 5 to 8 s each on 8 vCPUs (AMD EPYC)."]}